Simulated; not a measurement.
{"formula": "RbCrReO6", "space_group": "C2", "property": "band gap", "method": {"name": "HSE06, without phonons or spin–orbit coupling, but for the values that name the coupling", "program": "dft", "known_error": "In our tests on 44 magnetic insulators of 3d metals, HSE06 missed the measured gap, mostly an edge of absorption, by 0.7 eV on average, and was usually too wide."}, "notes": ["Excitations within a partly filled d shell can absorb light far below this gap.", "That is with the moments along c, and is only an estimate, since a magnet's band edges may be other states in the two methods.", "Coordinates of k are in the reciprocal axes of the conventional cell.", "The remaining notes are on the crystal's structure and ground state.", "r²SCAN+U can choose the wrong magnetic order, or give one to a crystal that really has none."], "caution": "The crystal's structure or ground state is in some doubt; see the notes after the results.", "structure": {"cell": {"a": 4.983, "b": 9.115, "c": 6.188, "beta": 92.09}, "sites": [["Rb", "2a", 0, 0, 0], ["Cr", "2b", 0, 0.3481, 0.5], ["Re", "2b", 0, 0.6687, 0.5], ["O", "4c", 0.12, 0.5069, 0.3394], ["O", "4c", 0.2092, 0.7939, 0.3237], ["O", "4c", 0.2165, 0.2111, 0.3167]], "relaxed_in": "r²SCAN+U (U = 1 eV on Cr)", "starting_structure": "a calculated one from the Alexandria database"}, "values": {"band_gap_eV": 2.6, "gap_type": "direct", "valence_top_at": "zone-boundary point k = (0.5, 0.5, −0.5)", "conduction_bottom_at": "zone-boundary point k = (0.5, 0.5, −0.5)", "least_direct_gap_eV": 2.6, "band_gap_with_spin_orbit_eV": 2.58, "sizes_of_the_largest_moments_within_atomic_spheres_μB": {"Cr": 1.71}}, "ground_state": {"method": "r²SCAN+U", "program": "dft", "energy_above_hull_meV_per_atom": 180, "band_gap_eV": 1.18, "band_gap_with_spin_orbit_eV": 1.16, "magnetic_order": "ferromagnetic", "kind_of_order_is_decided_in_this_method": false}, "notes_on_the_results": {"notes": ["Both edges belong to the majority spin.", "The valence bands are as high at the zone-boundary point k = (0.5, 0.5, 0), to within 0.01 eV.", "The gap with spin–orbit coupling is HSE06's, less the 0.02 eV that the coupling takes from the gap in r²SCAN+U on this structure.", "The remaining notes are on the crystal's structure and ground state.", "The magnetic order is undecided, since the lowest states are too close to rank with confidence."]}, "run_times": {"this_property": ["HSE06 single point with band energies (9 atoms, 75 k-points, bands at 7 k-points, spin-polarised): 19 s on 16 vCPUs (AMD EPYC)."]}}